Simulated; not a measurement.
{"material": "amorphous HfO₂", "defect": "Sc in place of Hf", "method": "These results are calculated by density functional theory, in the hybrid HSE06 unless a key names another functional. The film is modelled by 6 periodic cells, with no surface, which were chosen from 12 for a low energy and a wide gap. First the learned potential PET-MAD-S 1.6 quenched them from the melt at about 70 K/ps, with springs to keep hot anions from pairing. r²SCAN then aged each by keeping whichever of over 100 local disturbances lowered it, and r²SCAN+rVV10 relaxed it to zero stress. Plain r²SCAN then relaxed its atoms once more. Each site is a random Hf atom of a cell. The film only relaxes about the defect, and isn't melted or annealed with it, so an impurity that was there during growth may be bonded otherwise. Our plane-wave PAW DFT code relaxed each charge at fixed volume and spin, first in r²SCAN (500 eV) from distorted starts and from the neighbouring charges' structures, and then in HSE06 (450 eV) from the best of those, at Γ. Spin–orbit coupling and zero-point motion are left out. Charged cells have Kumagai and Oba's correction, and vertical levels that of Gake et al., both in our own code, with the film's dielectric constants from perturbation theory in r²SCAN, at Γ in one to three of its cells.", "known_error": "In our tests, mostly on vacancies, H and main-group guests in oxides and nitrides, a site's thermodynamic level in HSE06 moved by 0.05 eV in VASP at the same structures (root mean square), by 0.2 in a cell four times as large, and by 0.2 with 60% more starts, which moved a mean of six sites by 0.1. Most hardly moved, and a few by 1 eV or more. Those starts moved HSE06's vertical levels by 0.4 eV, and formation energies in both HSE06 and r²SCAN by 0.2, apart from two sites in Si₃N₄. Where we compared them, HSE06's gaps of such cells lay from about 1.5 eV under measured ones (SiO₂ and AlN) to about 1 over (Nb₂O₅), so whether a level near an edge is in a real film's gap isn't settled.", "check_against_measurements": "In HSE06, eleven vertical levels in amorphous oxides were 0.9 eV from measured absorption, photoemission and detrapping energies (root mean square), which misses our bar of 0.6, though an absorption also has the attraction that these leave out. The error in a change was 1.2 eV, against 2.1 for predicting none. HSE06's thermodynamic levels in two silicate glasses failed against redox potentials in melts: under 80% of pairs were in order, and changes were worse than predicting none. A melt compensates each charge and these cells don't, and the errors follow the defect's charge, by about 1 eV for each unit.", "definitions": "A level is the Fermi level at which two relaxed charges are equal in energy, whatever barrier lies between them. A vertical level keeps the atoms of its first charge, and has no attraction between electron and hole. Each method's edges are its own highest filled and lowest empty levels of the same cell with nothing added. They can be tail states, and they and the film's own traps can lie on the miscoordinated atoms that a fast quench leaves. U is the level at which a charge gains an electron less that at which it loses one. It is given only at sites where every carrier is on or beside the defect, and the spin on the Sc changes in both steps with no bond between anions made or broken, so its mean needn't be the difference of the mean levels. A carrier counts as spread if under about half of it lies in a sphere of 15 atoms' volume. So small a cell can't hold a shallow, hydrogen-like state. A state with no unpaired electron is spin-restricted. Each method has its own state of each charge, which is the lowest that it found, except that one with a spread carrier has to be 0.7 eV lower to count, and one with a carrier trapped elsewhere 0.5 eV. Charges that weren't tried can be lower, as the film itself can trap further carriers. A bond is any contact within 0.45 Å of the covalent radii's sum that no third atom bridges at over 80°. Formation energies have the Fermi level at the method's own valence edge, and exchange atoms with hcp Sc and hcp Hf. They leave out what the glass itself gained, where undoing the defect shows a gain. If the Sc held all the change, its formal valence would be the charge plus 4. An atom's spin or share is that in its Voronoi cell.", "charges_tried": ["0", "−1"], "site": "6 of 6", "place_angstrom": [1.08, 9.06, 5.13], "bonds_of_the_Hf_that_was_there_in_r2scan": "O at 1.95, O at 2.04, O at 2.10, O at 2.11, O at 2.11, O at 2.32, O at 2.81 Å", "the_host_cells_atoms_by_number_of_bonds_in_r2scan": {"Hf": {"5": 1, "6": 12, "7": 19, "8": 4}, "O": {"2": 3, "3": 42, "4": 25, "5": 2}}, "structure_before_relaxing_made_from_the_r2scan_host": {"lattice_angstrom": [[11.318, 0.218, -0.187], [0.216, 10.967, -0.018], [-0.187, -0.018, 10.689]], "positions_angstrom": {"Hf1": [10.1, 7.27, 6.88], "Hf2": [10.08, 7.34, -0.16], "Hf3": [4.22, 4.71, 1.27], "Hf4": [3.18, 8.56, 7.41], "Hf5": [4.3, 5.72, 5.97], "Hf6": [0.74, 1.91, 9.26], "Hf7": [3.31, 7.65, 10.53], "Hf8": [9.92, 6.94, 3.65], "Hf9": [4.31, 1.42, 3.61], "Hf10": [8.03, 4.73, 6.18], "Hf11": [7.99, 10.23, 10.1], "Hf12": [1.18, 5.61, 9.34], "Hf13": [7.8, 1.91, 4.42], "Hf14": [5.63, 3.45, 8.88], "Hf15": [8.94, 9.8, 5.06], "Hf16": [10.22, 3.78, 3.94], "Hf17": [-0.33, 9.79, 8.67], "Hf18": [8.78, 4.35, 9.51], "Hf19": [6.71, 10.39, 2.45], "Hf20": [6.57, 7.14, 8.35], "Hf21": [2.04, 3.28, 3.38], "Hf22": [1.45, 6.5, 2.17], "Hf23": [1.15, 5.49, 5.66], "Hf24": [7.9, 4.55, 2.11], "Hf25": [3.75, 8.6, 3.21], "Hf26": [6.62, 7.55, 4.53], "Hf27": [10.22, 2.08, 1.03], "Hf28": [1.9, 0.21, 1.03], "Hf29": [3.78, 1.9, 6.77], "Hf30": [4.54, -0.04, 9.56], "Hf31": [0.54, 1.5, 5.99], "Hf32": [6.94, 7.34, 1.05], "Hf33": [6.18, 10.42, 6.59], "Hf34": [10.05, 9.96, 1.89], "Hf35": [8.76, 1.84, 7.6], "O36": [9.69, 5.17, 2.56], "O37": [3.11, 9.21, 5.15], "O38": [9.78, 5.43, 5.28], "O39": [1.72, 8.12, 3.36], "O40": [7.88, 0.41, 6.14], "O41": [3.01, 9.28, 1.21], "O42": [3.91, 9.16, 9.28], "O43": [-0.02, 0.03, 1.91], "O44": [1.46, 3.71, 9.03], "O45": [4.67, 6.93, 7.61], "O46": [5.22, 1.12, 5.49], "O47": [6.82, 5.11, 8.75], "O48": [8.09, 9.11, 1.48], "O49": [5.84, 8.35, 2.53], "O50": [0.67, 3.43, 5.29], "O51": [7.43, 2.56, 8.99], "O52": [6.85, 9.63, 4.55], "O53": [2.89, 4.73, 4.82], "O54": [10.83, 1.2, 7.48], "O55": [6.56, 8.44, 6.69], "O56": [8.64, 3.49, 0.59], "O57": [6.64, 10.46, 8.54], "O58": [4.18, 3.32, 2.84], "O59": [8.41, 6.46, 7.53], "O60": [6.31, 1.42, 3.07], "O61": [10.65, 7.96, 8.67], "O62": [4.65, 7.15, 4.48], "O63": [10.56, 7.67, 1.81], "O64": [8.84, 0.55, 0.82], "O65": [4.28, 10.51, 7.26], "O66": [7.81, 4.04, 4.18], "O67": [8.43, 6.07, 0.42], "O68": [6.09, 5.48, 1.71], "O69": [6.28, 10.68, 0.41], "O70": [13.85, 1.58, 2.38], "O71": [8.97, 2.56, 2.78], "O72": [8.68, 7.77, 5.19], "O73": [9.27, 3.87, 7.57], "O74": [4.69, 10.48, 3.01], "O75": [0.48, 5.53, 3.71], "O76": [0.31, 5.68, 7.47], "O77": [3.1, 5.57, 10.33], "O78": [8.67, 10.98, 3.39], "O79": [-0.68, 5.29, -0.74], "O80": [1.95, 1.55, 7.47], "O81": [4.43, 3.86, 7.11], "O82": [10.03, 2.55, 9.59], "O83": [2.17, 4.61, 1.87], "O84": [4.95, 3.51, 10.67], "O85": [4.87, 1.65, 8.45], "O86": [10.4, 9.15, 3.78], "O87": [9.76, 2.22, 5.3], "O88": [2.78, 1.97, 4.98], "O89": [3.51, 6.84, 1.9], "O90": [2.57, 6.8, 6.28], "O91": [0.65, 10.94, 4.84], "O92": [10.21, 9.42, -0.15], "O93": [1.0, 6.91, 0.3], "O94": [5.38, 7.29, 10.3], "O95": [8.98, 0.03, 8.69], "O96": [7.32, 2.83, 6.29], "O97": [11.37, 7.46, 5.24], "O98": [12.01, 2.19, 11.05], "O99": [2.2, 7.41, 8.86], "O100": [10.13, 9.39, 6.61], "O101": [0.15, 2.76, 2.81], "O102": [7.8, 8.15, 9.74], "O103": [3.03, 0.9, 10.38], "O104": [7.86, 6.76, 3.06], "O105": [1.33, 9.34, 7.2], "O106": [0.72, -0.22, 9.83], "O107": [6.39, 5.84, 5.77], "Sc108": [1.08, 9.06, 5.13]}}, "gap_in_hse06_ev": 5.61, "gap_in_r2scan_ev": 4.49, "levels": [{"charges": "0/−1", "above_valence_edge_in_hse06_ev": 1.16, "below_conduction_edge_in_hse06_ev": 4.45, "above_valence_edge_in_r2scan_ev": 0.44, "notes_on_hse06": ["Here the spin changes on the atoms beside the Sc, and hardly on the Sc itself."]}], "vertical_levels": [{"from_charge": "0", "to_charge": "−1", "above_valence_edge_in_hse06_ev": 2.56, "below_conduction_edge_in_hse06_ev": 3.05}, {"from_charge": "−1", "to_charge": "0", "above_valence_edge_in_hse06_ev": -0.05, "below_conduction_edge_in_hse06_ev": 5.66, "notes_on_hse06": ["Here it lies within the valence band."]}], "states_in_hse06": [{"charge": "0", "unpaired_electrons": 1, "carriers": "on or beside the defect", "lowest_of_the_charges_tried_at_fermi_levels": "below 1.16 eV", "formation_energy_in_r2scan_ev": 2.41, "bonds_of_the_added_Sc": "O at 1.93, O at 2.09, O at 2.12, O at 2.13, O at 2.24, O at 2.28, O at 2.76 Å", "atoms_with_most_spin": [{"atom": "O37", "spin": 0.86, "from_the_added_atom_angstrom": 2.2, "bonds": "Sc at 2.24, Hf at 2.29, Hf at 2.32 Å"}], "unpaired_electrons_tried_in_either_method": [1], "starts": {"HSE06": 3, "r²SCAN": 8}, "largest_force_ev_per_angstrom": 0.033, "relaxed_positions_of_atoms_that_moved_over_0.15_angstrom": {"O37": [3.22, 9.15, 5.26], "O39": [1.84, 8.08, 3.48]}}, {"charge": "−1", "unpaired_electrons": 0, "lowest_of_the_charges_tried_at_fermi_levels": "above 1.16 eV", "formation_energy_in_r2scan_ev": 2.86, "correction_included_in_hse06_ev": 0.25, "bonds_of_the_added_Sc": "O at 1.94, O at 2.07, O at 2.10, O at 2.13, O at 2.16, O at 2.40 Å", "unpaired_electrons_tried_in_either_method": [0], "starts": {"HSE06": 1, "r²SCAN": 7}, "largest_force_ev_per_angstrom": 0.044}]}